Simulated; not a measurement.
{"formula": "Yb3Ag2", "space_group": "P4/mbm", "property": "Bader charges", "method": {"name": "r²SCAN, with Bader's analysis of the density", "program": "our DFT code", "known_error": "In our tests on over 100 crystals, our DFT code's and VASP's mean charges of an element differed by 0.01 e in the median, and by about 0.3 e at most, in perchlorates, where our DFT code's match a calculation with all the electrons."}, "notes": ["Sites are numbered by element in the order of the structure's list, and are given only where an element's atoms differ by 0.05 e or more.", "A Bader charge is not an oxidation state: in a salt it's usually smaller, and in an alloy it also counts how the atoms share the space.", "Our own script averages the atoms' charges, and gives any maximum of the density on a bond between two like atoms of a non-metal or metalloid to those atoms.", "Electrons between the atoms, as in an electride, count as an atom's unless the density has a maximum there.", "The values leave out spin–orbit coupling.", "The remaining notes are on the crystal's structure and ground state.", "r²SCAN binds trivalent Yb too weakly, by about 0.6 eV for each Yb atom beyond its usual error, and divalent YbCl₂ by 0.4, in our tests against measurement. It also puts Yb's filled 4f levels too high, which narrows the gap of a compound of divalent Yb or closes it."], "caution": "The crystal's structure or ground state is in some doubt; see the notes after the results.", "structure": {"cell": {"a": 8.037, "c": 4.112}, "sites": [["Yb", "2a", 0, 0, 0], ["Yb", "4h", 0.1664, 0.6664, 0.5], ["Ag", "4g", 0.3726, 0.8726, 0]], "relaxed_in": "r²SCAN", "starting_structure": "a measured one from the Crystallography Open Database"}, "values": {"mean_charges_e": {"Yb": 1.02, "Ag": -1.53}, "charges_of_unlike_sites_e": {"Yb1": 0.72, "Yb2": 1.17}, "mean_basin_volumes_Å3": {"Yb": 22.2, "Ag": 33.1}}, "ground_state": {"method": "r²SCAN", "program": "our DFT code", "energy_above_hull_meV_per_atom": 0, "magnetic_order": "none"}, "notes_on_the_results": {"notes": ["The remaining notes are on the crystal's structure and ground state.", "Its volume ends 7% smaller than in the measured structure from which it began, which is beyond the usual error.", "Learned potentials relaxed some other structures of this formula and put them higher, and DFT didn't calculate them, so one may still be lower.", "Spin–orbit coupling takes the ground state's density of states at the Fermi level from 0.98 to 2.48 per eV per atom. So large a change may come from a sharp peak, and is then unreliable."]}, "run_times": {"this_property": ["Our DFT code, r²SCAN single point with Bader charges (10 atoms, 350 k-points): 48 s on 4 vCPUs (AMD EPYC)."]}}